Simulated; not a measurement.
{"formula": "Bi4Si3O12", "space_group": "I-43d", "property": "the electronic and static permittivities, Born charges and optical vibrations at Γ", "method": {"name": "the dielectric response, starting from the crystal as relaxed in PBE0", "program": "our DFT code", "run_in": "PBE0", "as_run": ["Our DFT code calculated the response to a field and the vibrations at Γ by perturbation theory in PBE0, for the relaxed crystal. The force constants come from a coarser k-mesh than usual, and are corrected by the change that r²SCAN shows between the two."], "by_quantity": ["birefringence: PBE0, of the electrons alone, at long wavelengths; in size", "refractive index: PBE0, of the electrons alone, at long wavelengths"], "in_general": "Perturbation theory gives the electronic permittivity and, except in most magnets, the Born charges. Where it can't take the ground state's functional, another stands in. Harmonic vibrations give the ions' part. Against measurements, r²SCAN's electronic permittivity was typically 5% off (HSE06's 2%), at worst 31% high or 66% low, and the top frequency 3%. Across 120 crystals, r²SCAN's static permittivity was typically 4% off below 20, and 21% above. Our DFT code gives the electrons' response and force constants. A repeat uses VASP. Our own scripts take slopes where runs give only forces or Berry phases, impose symmetry and sum rules, find the modes, and apply Gonze and Lee's formulas."}, "notes": ["Our DFT code calculated the response to a field and the vibrations at Γ by perturbation theory in PBE0, for the relaxed crystal. The force constants come from a coarser k-mesh than usual, and are corrected by the change that r²SCAN shows between the two."], "structure": {"cell": {"a": 10.353}, "sites": [["Bi", "16c", 0.0868, 0.0868, 0.0868], ["Si", "12a", 0.375, 0, 0.25], ["O", "48e", 0.0382, 0.1169, 0.6901]], "relaxed_in": "PBE0", "starting_structure": "a measured one from the Crystallography Open Database"}, "values": {"electronic_permittivity": 3.67, "static_permittivity": 14.5, "refractive_index": 1.916, "birefringence": 0, "lowest_optical_vibration_at_Γ_in_cm⁻¹": 54, "highest_vibration_at_Γ_without_the_longitudinal_shift_in_cm⁻¹": 993, "highest_vibration_at_Γ_with_the_longitudinal_shift_in_cm⁻¹": 1005}, "notes_on_the_results": {"notes": ["Electronic permittivity ε∞, with the ions held: 3.67. Well below the gap and above the vibrations, the mean gives a refractive index of 1.916.", "Born charges in e, as means over directions: Bi +4.20 (principal values +3.50, +4.54 and +4.54), Si +3.68, O −2.32 (principal values −3.51, −2.30 and −1.15).", "Static permittivity, with the ions free and the cell held: 14.5. Of the 10.8 that the ions add to the mean, 6.04 comes from the vibration at 169 cm⁻¹ (kinetic energy 66% O, 17% Si and 17% Bi) and 0.96 from that at 65 cm⁻¹ (88% Bi). The polar vibrations' mean frequency, weighted by what each adds and taken over inverse squares, is 147 cm⁻¹.", "Optical vibrations at Γ, without the longitudinal shift, run from 54 to 993 cm⁻¹, and number 111. The lowest one's kinetic energy is 85% Bi and 13% O, and the highest one's 61% O and 39% Si. With the field that a long polar wave brings, the highest frequency in any direction is 1005 cm⁻¹."]}, "run_times": {"this_calculation": ["Our DFT code, PBE0 DFPT Γ-point phonons with their ground state (38 atoms, 2×2×2 k-mesh): 14 min on 32 vCPUs (Intel Xeon).", "Our DFT code, r²SCAN DFPT Γ-point phonons with their ground state, 2 runs (38 atoms): 3.6 min (2×2×2 k-mesh) and 5.3 min (3×3×3 k-mesh) on 16 vCPUs (AMD EPYC).", "Our DFT code, PBE0 single point (38 atoms, 2×2×2 k-mesh): 71 s on 16 vCPUs (Intel Xeon).", "Our DFT code, PBE0 DFPT permittivity and Born charges with their ground state (38 atoms, 2×2×2 k-mesh): 2.4 min on 32 vCPUs (Intel Xeon).", "Together these used 12 vCPU-hours."]}}